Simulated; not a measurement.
{"formula": "CaSe2O6", "space_group": "P2_1/c", "property": "orbital make-up of the electronic states", "method": {"name": "r²SCAN, with Löwdin's projections of the states", "program": "our DFT code", "known_error": "In our tests on 61 crystals, our DFT code and VASP agreed within 0.05 eV on a centre and 1 point on a share nine times in ten, but another choice of orbitals often changes a share by 10 to 60% of itself, and typically moves a centre by 0.1 eV, or by 0.3 for an early metal's d and 0.7 for a metal's p."}, "notes": ["Our DFT code projects the states on free atoms' orbitals, made orthogonal by Löwdin's method, and our own script averages over energy, so counts and shares are approximate.", "A shell's centre is the mean energy of the middle 80% of its filled states, over all its element's atoms, and its marks are the means around their 10% and 90% points. Its count includes its share of the bonds, so a formally empty shell has one too.", "What a shell has below the lowest energy that is counted, as in the 2s bands of N, O and F, is left out, so its count can be short.", "Energies are from the valence-band top, and states are counted down to −12 eV. A shell may have gaps between its marks, so its centre is a mean and needn't be a level. Weight in a distant band can pull a mark far out, and the centre too.", "The shares of the highest filled and the lowest empty state are means over any states that are degenerate with them. Those within 0.3 eV can differ, since a flatter band nearby can outweigh that state.", "The rest of the states lies in shells that aren't named, such as most elements' outer s, or in no orbital, as between the atoms. Most metals' empty p shells aren't projected on, so their neighbours' counts and shares take in part of that weight.", "The empty d shell of Ca is projected on for the shares, and not for the counts.", "The d shell of Ca is wide enough to take in part of the neighbours' states, so its weight in the filled states can be too high.", "These states are calculated without spin–orbit coupling, which would split Se 4p.", "The remaining notes are on the crystal's structure and ground state.", "The gap in r²SCAN is typically 20 to 30% too narrow, by our tests."], "structure": {"cell": {"a": 6.961, "b": 12.671, "c": 8.421, "beta": 125.73}, "sites": [["Ca", "4e", 0.1111, 0.0878, 0.2166], ["Se", "4e", 0.2293, 0.1403, 0.859], ["Se", "4e", 0.3937, 0.6684, 0.7613], ["O", "4e", 0.0359, 0.2296, 0.7126], ["O", "4e", 0.1515, 0.0226, 0.7669], ["O", "4e", 0.1879, 0.5765, 0.6288], ["O", "4e", 0.3035, 0.1511, 0.0812], ["O", "4e", 0.3966, 0.1049, 0.5437], ["O", "4e", 0.4979, 0.1728, 0.9025]], "relaxed_in": "r²SCAN", "starting_structure": "a calculated one from the Alexandria database"}, "values": {"filled_shells": {"Se 4p": {"electrons_per_atom": 1.8, "centre_eV": -4.85, "lower_mark_eV": -7.4, "upper_mark_eV": -2.1}, "O 2p": {"electrons_per_atom": 4.9, "centre_eV": -2.26, "lower_mark_eV": -6.0, "upper_mark_eV": -0.5}}, "shares_within_0.3_eV_of_the_valence_band_top_percent": {"O 2p": 80, "Se 4p": 8, "Ca 3d": 1, "the rest": 11}, "shares_within_0.3_eV_of_the_conduction_band_bottom_percent": {"Se 4p": 40, "O 2p": 34, "Ca 3d": 3, "the rest": 23}, "shares_of_the_highest_filled_state_percent": {"O 2p": 81, "Se 4p": 7, "Ca 3d": 1, "the rest": 11}, "shares_of_the_lowest_empty_state_percent": {"Se 4p": 40, "O 2p": 33, "Ca 3d": 5, "the rest": 22}}, "ground_state": {"method": "r²SCAN", "program": "our DFT code", "energy_above_hull_meV_per_atom": 51, "magnetic_order": "none"}, "run_times": {"this_property": ["Our DFT code, r²SCAN single point with density of states, 2 runs (36 atoms, 48 k-points, 360-point k-mesh for the density of states): 1.7 to 1.9 min each on 16 vCPUs (AMD EPYC).", "Of these, the runs added for the analysis of the shells (methods run: r²SCAN) used 28 vCPU-minutes.", "Of these, the runs added for the analysis of the band edges (methods run: r²SCAN) used 31 vCPU-minutes.", "A calculation may also rest on runs that weren't added for it."]}}